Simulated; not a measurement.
{"formula": "Mg2Ni6C", "space_group": "P4/mmm", "property": "magnetic ground state among collinear orders", "method": {"name": "r²SCAN", "program": "dft", "known_error": "On metals of V to Ni other than oxides and halides in our tests, it told rightly whether a magnet has a net moment or is an antiferromagnet in 82 of 96, made strong magnets' net moments 14% too large on average, and gave moments to 13 of 22 that have no magnetic order. Its competing phases and elements may have used any of our builds. Put on one zero, their energies agreed within 0.13 meV per atom in nine of ten, but about one magnetic run in fifty ended in another state."}, "notes": ["The moments are spins alone, and a site's is that within a sphere whose radius is about 0.4 of its atom's shortest bond.", "A label such as Ni1 counts that element's sites, in the structure's order.", "Plain r²SCAN's moments in the antiferromagnetic metals that we tested were about right where the measured ones are large, but 1 to 2 μB too high where those are about 2 μB or less. Plain r²SCAN also gives moments, small or large, to many metals that have no magnetic order."], "caution": "Some of these results are doubtful; see the notes after them.", "values": {"magnetic_order": "antiferromagnetic", "kind_of_order_is_decided_in_this_method": true, "net_moment_μB_per_formula_unit": 0.0, "site_moments_μB": {"Ni1": [0.26, -0.26], "Ni3": [0.12, -0.12]}, "list_of_orders": [{"order": "the ground state's order (spins opposed in all of the Ni1–Ni1 pairs at 7.07 Å)", "energy_meV_per_magnetic_atom": -4.6}, {"order": "parallel spins", "energy_meV_per_magnetic_atom": 0}, {"order": "no moments", "energy_meV_per_magnetic_atom": 1.5}]}, "structure": {"cell": {"a": 3.761, "c": 7.072}, "sites": [["Mg", "2g", 0, 0, 0.2597], ["Ni", "2e", 0, 0.5, 0.5], ["Ni", "2f", 0, 0.5, 0], ["Ni", "2h", 0.5, 0.5, 0.2637], ["C", "1c", 0.5, 0.5, 0]], "relaxed_in": "r²SCAN", "starting_structure": "a calculated one, made by putting other elements into a structure from the Materials Project or the Crystallography Open Database and relaxing it with the learned potential PET-OMat"}, "ground_state": {"method": "r²SCAN", "program": "dft", "energy_above_hull_meV_per_atom": 65}, "notes_on_the_results": {"notes": ["By their coarse meshes of k-points, the list's energies can be several meV off.", "The crystal lies 65 meV per atom above another structure of this formula, one from Alexandria in space group Fm-3m.", "Spins are parallel out to 5.95 Å, and opposed in all of the Ni1–Ni1 pairs at 7.07 Å and in none at 7.52 Å. The spins form alternating (001) layers, 7.1 Å apart. DFT often gives a metal weak moments that the real one lacks, so this one's may not be real.", "This is the lowest state found from nine collinear starts. The list's distances and energies, per magnetic atom, are from rougher runs with fewer k-points, on the structure relaxed from parallel spins. With the full k-points, and relaxed only where that promised a gain, this state lies 5.0 meV per magnetic atom below parallel spins. Relaxing this order promised next to no gain, so its structure is the one to which the parallel start relaxed. The atoms that count as magnetic here are 1/3 of the Ni."]}}